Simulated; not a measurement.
{"formula": "CoRhGa2", "space_group": "P4/mmm", "property": "magnetocrystalline anisotropy and orbital moments", "method": {"name": "r²SCAN with spin–orbit coupling, in the projected form, by second variation, summed by tetrahedra", "program": "dft", "known_error": "On 20 ferromagnetic metals in our tests, given their measured structures and orders, it had the measured easy direction for 16 and the anisotropy constant within a factor of two for 10, but another order can reverse its sign. r²SCAN has no unique form for spins that can tilt. On 60 random magnets with small cells, in the DFT code but with smearing, older PAW data and coarser k-meshes, the spin–orbit part in its multicollinear form, which we trust less, differed from the projected form's by a median of 21%, and had the other sign for 6. In the projected form, second variation came within 10% of self-consistent runs for 56 of the 58 of those that had both."}, "notes": ["In the calculated order, spins are opposed in half of the Co–Co pairs at 2.93 Å and in all at 4.14 Å. The real crystal's pattern can be another.", "The anisotropy is for 0 K, and includes the dipolar energy. We haven't tested the orbital moments against measurements.", "The remaining notes are on the crystal's structure and ground state.", "r²SCAN puts the magnetic metals Cr, Fe and Co too low in energy beside many of their compounds, so one that has been made can seem unstable, most of all where that element is among its competing phases.", "r²SCAN can give a metal moments that are too large, or that the real one lacks, and can choose the wrong order."], "caution": "The crystal's structure or ground state is in some doubt; see the notes after the results.", "values": {"anisotropy_constant_MJ_per_m3": 0.038, "anisotropy_energy_meV_per_magnetic_atom": 0.012, "easy_axis": "c", "hard_axis": "a", "direction_is_clear_of_the_k_point_error": true, "orbital_moments_μB": {"spins along c": {"Co": 0.041, "Rh": -0.005}, "spins along b": {"Co": 0.037, "Rh": -0.003}}}, "structure": {"cell": {"a": 2.926, "c": 5.914}, "sites": [["Co", "1a", 0, 0, 0], ["Rh", "1b", 0, 0, 0.5], ["Ga", "2h", 0.5, 0.5, 0.2363]], "relaxed_in": "r²SCAN", "starting_structure": "a calculated one from the Alexandria database"}, "ground_state": {"method": "r²SCAN", "program": "dft", "energy_above_hull_meV_per_atom": 7, "magnetic_order": "antiferromagnetic"}, "notes_on_the_results": {"notes": ["Spin–orbit coupling is added to the collinear state by second variation. In r²SCAN the spin moments within atomic spheres are Co ±1.01, Rh ±0.04 μB.", "The easiest direction is c. Spins along b cost 0.0121 meV per magnetic atom more, and along a, the hardest, 0.0364. The barrier between the first two is K = 0.0383 MJ/m³, to within about 0.0191 from the k-points and how they are summed. The order has less symmetry than the crystal, and this is for the domain whose spins are reversed by the shortest step along b and kept by that along a.", "In meV per magnetic atom, the energy along b less that along c is made of +0.0114 from spin–orbit coupling in second variation with smearing, −0.0055 from removing the smearing and +0.0062 from the dipolar fields between the atoms (without a sample's shape). Half the change in each element's spin–orbit energy is Co +0.0299, Rh −0.0130, Ga −0.0031. That splits what two elements cause together equally between them, and would add up to the first part if second order were exact.", "Orbital moments are means over a site's atoms, projected on orthogonalised (Löwdin) atomic orbitals, in second variation, and positive where parallel to the atom's spin.", "The dipolar part is summed over the spin density of the run without spin–orbit coupling. It leaves out each atom's field on itself, taking an atom to be all the points that lie nearest to it. With touching spheres as the atoms, it would be +0.0057 meV per magnetic atom, in place of +0.0062.", "In its projected form, r²SCAN sees the spin density only along the direction that is being tested, so a tilt of the spins away from that direction has no exchange field.", "The finest k-mesh has 4,000 points. The directions' energies are summed on it by tetrahedra, which have no smearing but converge more slowly with the k-mesh. The density, the spin and orbital moments and the elements' shares have a Gaussian smearing of 0.1 eV. The PAW data and the cutoff, of 561 eV, are the defaults of the DFT code.", "The remaining notes are on the crystal's structure and ground state.", "Learned potentials relaxed some other structures of this formula and put them higher, and DFT didn't calculate them, so one may still be lower.", "In its magnetic order, a distortion strains the crystal by up to 0.5%, which is averaged out in the structure that is given."]}, "run_times": {"this_property": ["r²SCAN single point (8 atoms, 500 k-points, spin-polarised): 18 s on 4 vCPUs (Intel Xeon).", "NumPy and SciPy, dipolar sum over the spin density: 2 s on 4 vCPUs (Intel Xeon).", "r²SCAN single point with force-theorem magnetic anisotropy, continued from the converged state (8 atoms, 500 k-points, 4,000-point k-mesh for the non-self-consistent bands, spin-polarised): 3.9 min on 4 vCPUs (Intel Xeon).", "Together these used 17 vCPU-minutes."]}}